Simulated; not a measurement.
{"formula": "Rb2Nb6VCl18", "space_group": "R-3", "property": "band gap", "method": {"name": "HSE06, without phonons or spin–orbit coupling", "program": "dft", "known_error": "In our tests on 44 magnetic insulators of 3d metals, HSE06 missed the measured gap, mostly an edge of absorption, by 0.7 eV on average, and was usually too wide."}, "notes": ["The least direct gap is taken within one spin.", "HSE06's band edges were sought on its k-mesh, at points where the ground state's bands lie at or near their edges, and where its own levels pointed to a narrower gap. So a place that symmetry doesn't fix is usually taken from those bands, and is only rough.", "HSE06 can hold up moments and open a false gap in a compound that is really a metal, as many with one d electron or a mixed valence are.", "Coordinates of k are in the reciprocal axes of the conventional cell.", "The remaining notes are on the crystal's structure and ground state.", "r²SCAN+U can choose the wrong magnetic order, or give one to a crystal that really has none."], "caution": "The crystal's structure or ground state is in some doubt; see the notes after the results.", "values": {"band_gap_eV": 1.55, "gap_type": "indirect, but nearly direct", "valence_top_at": "zone-boundary point k = (0, 0, 1.5)", "conduction_bottom_at": "near k = (0.36, −0.21, 1)", "least_direct_gap_eV": 1.56, "least_direct_gap_at": "zone-boundary point k = (0, 0, 1.5)", "sizes_of_the_largest_moments_within_atomic_spheres_μB": {"V": 2.56}}, "structure": {"cell": {"a": 9.256, "c": 25.409}, "sites": [["Rb", "6c", 0, 0, 0.277], ["Nb", "18f", 0.045, 0.2009, 0.5469], ["V", "3a", 0, 0, 0], ["Cl", "18f", 0.0242, 0.2374, 0.9418], ["Cl", "18f", 0.0471, 0.2469, 0.1672], ["Cl", "18f", 0.0521, 0.2364, 0.3894]], "relaxed_in": "r²SCAN+U (U = 1 eV on V)", "starting_structure": "a calculated one from the Materials Cloud three-dimensional crystals database, as copied in the data set Massive Atomic Diversity"}, "ground_state": {"method": "r²SCAN+U", "program": "dft", "energy_above_hull_meV_per_atom": 0, "band_gap_eV": 1.14, "magnetic_order": "ferromagnetic", "kind_of_order_is_decided_in_this_method": false}, "notes_on_the_results": {"notes": ["At their nearest, the two edges' k-points lie 0.27 Å⁻¹ apart.", "Both edges belong to the majority spin.", "The remaining notes are on the crystal's structure and ground state.", "The magnetic order is undecided, since the lowest states are too close to rank with confidence. The spins lie 9.3 Å or more apart and hardly couple, so they would be paramagnetic at all but the lowest temperatures."]}, "run_times": {"this_property": ["HSE06 single point with band energies (27 atoms, 16 k-points, bands at 3 k-points, spin-polarised): 99 s on 16 vCPUs (AMD EPYC).", "PBEsol+U single point (27 atoms, 9 k-points, spin-polarised): 15 s on 4 vCPUs (AMD EPYC).", "HSE06 single point (27 atoms, 16 k-points, spin-polarised): 3.2 min on 16 vCPUs (AMD EPYC).", "Together these used 79 vCPU-minutes."]}}